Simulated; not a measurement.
{"formula": "Mn2FeZn", "space_group": "P4mm", "property": "plasma frequency and Fermi velocity", "method": {"name": "r²SCAN", "program": "The DFT code and BoltzTraP2 26.3.1", "known_error": "In our tests on 28 metals, its plasma frequencies missed the measured ones by 13% in the median and were mostly too high, most of all in the magnets Fe and FeSn, at 1.7 and 2.6 times the measured."}, "notes": ["BoltzTraP2 interpolated the bands from 455 irreducible k-points. The sums over the Fermi surface are at 300 K, without spin–orbit coupling. The plasma frequency is Drude's, unscreened. All electrons are taken to have one mean free path λ, which isn't calculated. Correlations that make electrons heavier are left out.", "These are the figures of the magnetic order that is given, and can change much with that order.", "The remaining notes are on the crystal's structure and ground state.", "r²SCAN puts the magnetic metals Cr, Fe and Co too low in energy beside many of their compounds, so one that has been made can seem unstable, most of all where that element is among its competing phases.", "r²SCAN can give a metal moments that are too large, or that the real one lacks, and can choose the wrong order.", "r²SCAN's large moments on Mn made several metals' volumes over 5% too large in our tests."], "values": {"plasma_frequency_eV": 3.21, "rms_fermi_velocity_1e5_m_per_s": 3.39, "resistivity_times_mean_free_path_1e-16_ohm_m2": 18.9, "lowest_plasma_frequency_eV": 2.38, "highest_plasma_frequency_eV": 3.56, "resistivity_times_mean_free_path_along_best_axis_1e-16_ohm_m2": 14.9, "resistivity_times_mean_free_path_along_worst_axis_1e-16_ohm_m2": 40.8}, "structure": {"cell": {"a": 2.673, "c": 7.603}, "sites": [["Mn", "1a", 0, 0, 0], ["Mn", "1b", 0.5, 0.5, 0.2606], ["Fe", "1a", 0, 0, 0.5055], ["Zn", "1b", 0.5, 0.5, 0.7472]], "relaxed_in": "r²SCAN", "starting_structure": "a calculated one from the Alexandria database"}, "ground_state": {"method": "r²SCAN", "program": "dft", "energy_above_hull_meV_per_atom": 79, "magnetic_order": "antiferromagnetic"}, "notes_on_the_results": {"notes": ["The plasma frequency is 3.56 eV in the ab plane and 2.38 along c, with a root mean square of 3.21. On their own k-mesh, these sums have 0.47 states per eV and atom at the Fermi level.", "The resistivity times λ is 14.9 × 10⁻¹⁶ Ω m² in the ab plane and 40.8 along c, with a harmonic mean of 18.9."]}, "run_times": {"this_property": ["r²SCAN single point with band energies, 5 runs (8 atoms, 1,944 k-points, spin-polarised): from 20 s (bands at 84 k-points) to 46 s (bands at 320 k-points) on 16 vCPUs (AMD EPYC), summing to 3.0 min.", "BoltzTraP2, band interpolation and Boltzmann transport, 3 runs (8 atoms, 14 bands): from 8 s (84 irreducible k-points) to 12 s (455 irreducible k-points) on 4 vCPUs (AMD EPYC), summing to 30 s.", "Together these used 50 vCPU-minutes."]}}